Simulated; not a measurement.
{"formula": "RbLiBr2", "space_group": "Cmcm", "property": "Seebeck coefficient against doping and temperature", "of": {"carriers": "holes"}, "method": {"name": "Boltzmann equation at a constant relaxation time, on HSE06's bands with spin–orbit coupling, as our own script fitted them to its levels and r²SCAN's", "program": "The DFT code and BoltzTraP2 26.3.1", "known_error": "In our only tests with gaps over 1 eV in r²SCAN, on three oxides and TiCoSb, whose gaps reach 2.2 eV, it fell short of all 14 measured coefficients, typically by a third."}, "notes": ["BoltzTraP2 interpolated the bands from 349 k-points that symmetry leaves distinct, and misses further points near the edges by about 1 meV.", "Each mass is that of one parabolic band with as many holes and the same conductivity or Seebeck coefficient.", "While one sign of carrier conducts, the coefficient depends on how the relaxation time changes with energy, and not on its length. The second set of values has scattering in proportion to the density of states, which in doped crystals missed measurements by more, nearly always falling short, and sometimes had the wrong sign.", "The highest power factor is sought among the dopings of 10¹⁷ to 10²¹ per cm³ that give the coefficient the carriers' own sign, and leave the Fermi level within 0.5 eV of the gap.", "Doping only moves the Fermi level in the static crystal's bands, which is crude at 10²¹ per cm³. Phonon drag and polarons are left out, and whether the crystal can be so doped or so heated isn't calculated.", "The remaining notes are on the crystal's structure and ground state.", "The gap of a halide in r²SCAN+rVV10 is typically 25 to 35% too narrow, by our tests."], "caution": "Some of these results are doubtful; see the notes after them.", "structure": {"cell": {"a": 4.334, "b": 15.041, "c": 7.524}, "sites": [["Rb", "4c", 0, 0.3733, 0.25], ["Li", "4c", 0, 0.1083, 0.25], ["Br", "4a", 0, 0, 0], ["Br", "4c", 0, 0.6962, 0.25]], "relaxed_in": "r²SCAN+rVV10", "starting_structure": "a measured one from the Crystallography Open Database"}, "values": {"net_doping_per_cm3": [1e+18, 1e+19, 1e+20, 1e+21], "seebeck_coefficient_microvolt_per_K": {"300 K": [653, 456, 266, 95], "600 K": [729, 531, 333, 138], "900 K": [764, 566, 367, 170]}, "seebeck_coefficient_with_scattering_by_density_of_states_microvolt_per_K": {"300 K": [561, 365, 188, 89], "600 K": [684, 486, 292, 114], "900 K": [728, 530, 332, 138]}, "seebeck_coefficient_by_axis_microvolt_per_K": {"a": {"300 K": [595, 398, 209, 58], "600 K": [758, 561, 370, 239], "900 K": [871, 673, 478, 299]}, "b": {"300 K": [553, 355, 161, 24], "600 K": [688, 490, 300, 189], "900 K": [805, 607, 414, 252]}, "c": {"300 K": [660, 462, 271, 96], "600 K": [729, 530, 332, 134], "900 K": [758, 559, 361, 160]}}, "conductivity_over_relaxation_time_1e18_per_ohm_m_s": {"300 K": [0.019, 0.19, 1.9, 17], "600 K": [0.016, 0.16, 1.6, 14], "900 K": [0.013, 0.13, 1.3, 11]}, "conductivity_over_relaxation_time_by_axis_1e18_per_ohm_m_s": {"a": {"300 K": [0.0026, 0.025, 0.23, 1.1], "600 K": [0.0017, 0.017, 0.16, 1.4], "900 K": [0.0019, 0.019, 0.19, 2.0]}, "b": {"300 K": [0.002, 0.019, 0.16, 0.39], "600 K": [0.00084, 0.0084, 0.078, 0.52], "900 K": [0.00068, 0.0068, 0.067, 0.61]}, "c": {"300 K": [0.054, 0.54, 5.3, 50], "600 K": [0.046, 0.46, 4.6, 41], "900 K": [0.036, 0.36, 3.6, 32]}}, "fermi_level_below_the_valence_band_top_eV": {"300 K": [-0.12, -0.06, 0.0, 0.1], "600 K": [-0.31, -0.19, -0.07, 0.07], "900 K": [-0.53, -0.35, -0.17, 0.03]}, "conductivity_mass_in_electron_masses": {"300 K": [1.4, 1.4, 1.5, 1.7], "600 K": [1.7, 1.7, 1.8, 2.0], "900 K": [2.2, 2.2, 2.2, 2.5]}, "seebeck_mass_in_electron_masses": {"300 K": [3.5, 3.5, 3.6, 3.4], "600 K": [3.1, 3.1, 3.1, 2.7], "900 K": [2.7, 2.7, 2.7, 2.5]}, "highest_power_factor_over_relaxation_time_1e10_W_per_m_K2_s": {"300 K": 19, "600 K": 30, "900 K": 34}, "doping_at_that_power_factor_per_cm3": {"300 K": 5e+20, "600 K": 6e+20, "900 K": 8e+20}, "seebeck_coefficient_at_that_power_factor_microvolt_per_K": {"300 K": 151, "600 K": 183, "900 K": 190}, "gap_of_these_bands_eV": 5.46}, "ground_state": {"method": "r²SCAN+rVV10", "program": "dft", "energy_above_hull_meV_per_atom": 1, "magnetic_order": "none"}, "notes_on_the_results": {"notes": ["The bands are r²SCAN's, corrected by a fit to HSE06's own levels at 53 k-points. Near the edges the fit misses a point that is left out of it by about 1 meV, on average.", "The bands have a gap of 5.46 eV, against a gap of 4.98 eV in r²SCAN with spin–orbit coupling.", "Within 0.3 eV of their top, the valence bands have maxima at Γ (one valley), at Γ (one valley, 0.19 eV lower) and at Γ (one valley, 0.24 eV lower).", "The values without an axis are for grains of all orientations side by side. It can conduct under 5% as well along a and along b as it does at best, so the coefficient there is of little use."]}, "run_times": {"this_property": ["r²SCAN single point, 2 runs (8 atoms): 7 s (48 k-points) and 9 s (160 k-points) on 4 vCPUs (AMD EPYC).", "r²SCAN single point with band energies, 2 runs (8 atoms, 48 k-points): 7 s (bands at 4 k-points) and 12 s (bands at 71 k-points) on 4 vCPUs (AMD EPYC).", "r²SCAN+SOC single point with band energies, 5 runs (8 atoms, 48 k-points): from 7 s (bands at 12 k-points) to 16 s (bands at 128 k-points) on 16 vCPUs (AMD EPYC), summing to 65 s.", "Gaussian-process model of a hybrid's correction to the bands, 3 runs: 2 to 3 s each on 4 vCPUs (Intel Xeon), summing to 8 s.", "HSE06+SOC single point with band energies, 2 runs (8 atoms, 36 k-points, light settings): 56 s (bands at 18 k-points) and 64 s (bands at 23 k-points) on 16 vCPUs (AMD EPYC).", "BoltzTraP2, band interpolation and Boltzmann transport (8 atoms, 10 bands, 349 irreducible k-points): 5 s on 4 vCPUs (Intel Xeon).", "BoltzTraP2, band interpolation and search for valleys (8 atoms, 10 bands, 349 irreducible k-points): 2 s on 4 vCPUs (Intel Xeon).", "Together these used 53 vCPU-minutes."]}}